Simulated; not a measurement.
{"material": "amorphous Sb₄₇S₅₃", "family": "infrared chalcogenide glasses", "design": {"base": "S", "second": "Sb", "second_percent": 47, "third": null, "third_percent": 0, "fourth": null, "fourth_percent": 0}, "nominal_atomic_percent": {"S": 53.0, "Sb": 47.0}, "method": "One cell of this glass, which learned potentials quenched from the melt and DFT then relaxed. One cell's values scatter about the glass's. The melts were cooled under a load, which was chosen to bring six trial glasses near their measured densities. So fast a quench leaves more disorder than a real glass has, and the composition may really crystallise or unmix. VASP then calculated the cells in r²SCAN+rVV10 at one k-point, without spin. A cell counts as relaxed if no force is over 0.15 eV/Å. A learned potential proposes how the ions follow a strain or a field, and directions in which it slides are pinned. That can leave one cell's modulus a fifth too high. The moduli are Voigt's averages, an upper bound. Neighbours are counted within 0.4 Å of the sum of their covalent radii but not across four-membered rings, and their means are over the atoms. The mean bond length averages each kind of bond's median. The formation energy is from the elements' crystals and molecules, whose runs had their own cutoff and k-meshes, with no correction. The electrons' responses are plain r²SCAN's. The spectrum is of independent electrons on a finer mesh, with the empty bands raised by HSE06's shift. Tauc's line is fitted where α is 100,000 to 400,000 per cm. The index is at 1550 nm, from that spectrum alone. The index leaves out the defects' absorption, below the Tauc gap or under 0.25 eV in r²SCAN. A nearly gapless cell's index can be a fifth from the others'.", "check_against_measurements": {"summary": "Against measurements on chalcogenide films and glasses, this method's mean error, and its root-mean-square error in a change, were: density 3% low and 4% (32 cases, and 1 with no value); Young's modulus 14% low and 20% (32 cases); index 7% high and 11% (18 cases); dielectric constant κ 4% high and 24% (8 cases, and 2 with no value); Tauc gap 22% low and 29% (27 cases). Over amorphous materials of all sorts, they were 1% high and 2% for 50 bond lengths, and 1% high and 13% for 53 coordination numbers. Between like materials the Tauc gap did no better than predicting no change. There were too few cases to judge dielectric constant κ. No formation energy or thermal conductivity was compared.", "properties": {"density": {"bar": "met", "least_change_taken_as_resolved": "10%"}, "Young's modulus": {"bar": "missed, with an error in a change of 20%, against a bar of 13% and 44% for predicting no change", "least_change_taken_as_resolved": "22%"}, "refractive index": {"bar": "missed, with an error in a change of 11%, against a bar of 3.5% and 22% for predicting no change", "least_change_taken_as_resolved": "13%"}, "mean bond length": {"bar": "missed, with an error in a change of 2.7% among films, against a bar of 2% and 22% for predicting no change", "least_change_taken_as_resolved": "4%"}, "mean coordination number": {"bar": "missed, with an error in a change of 13% (15% among films), against a bar of 10% and 69% for predicting no change", "least_change_taken_as_resolved": "17%"}}, "failed": {"Tauc gap, between like materials": "an error in a change of 29%, against a bar of 9% and 24% for predicting no change"}}, "atoms_in_the_cell": {"S": 54, "Sb": 48}, "density_g_per_cm3": 4.289, "youngs_modulus_gpa": 19.384, "mean_coordination": 2.49, "mean_bond_length_angstrom": 2.551, "formation_energy_ev_per_atom": -0.149, "static_dielectric_constant": 18.136, "refractive_index": 3.067, "tauc_gap_ev": 1.241, "bulk_modulus_gpa": 14.629, "shear_modulus_gpa": 7.577, "electronic_dielectric_constant": 9.427, "hse06_gap_between_levels_at_gamma_ev": 0.975, "failures": [], "structure_from_the_learned_potential": {"cubic_cell_side_angstrom": 14.21, "positions_angstrom": {"S": [[7.028, 13.472, 2.355], [3.545, 13.286, 6.163], [8.199, 6.466, 6.794], [6.631, 0.716, 8.929], [14.167, 1.204, 12.802], [10.88, 2.3, 13.72], [7.789, 1.61, 14.094], [8.002, 5.04, 3.674], [3.889, 8.959, 1.954], [10.339, 6.601, 9.983], [7.209, 1.237, 5.383], [12.178, 0.553, 7.583], [0.938, 12.921, 8.956], [12.701, 7.974, 8.054], [6.809, 7.693, 9.68], [12.361, 12.758, 10.91], [11.372, 5.825, 5.245], [12.602, 0.1, 1.661], [11.433, 5.101, 1.626], [2.387, 3.998, 12.502], [0.928, 7.334, 5.487], [12.883, 4.409, 12.248], [1.555, 13.451, 1.237], [10.318, 10.222, 5.813], [12.29, 8.645, 2.982], [12.987, 4.211, 8.559], [9.766, 1.418, 3.087], [6.989, 9.998, 6.878], [3.669, 9.404, 9.077], [2.552, 12.518, 12.31], [2.92, 1.345, 10.813], [6.062, 4.569, 0.762], [0.313, 9.628, 10.891], [4.733, 3.81, 9.562], [1.124, 9.174, 14.151], [1.53, 1.817, 6.841], [3.506, 5.589, 3.699], [9.853, 3.51, 7.465], [4.051, 1.241, 2.922], [8.96, 9.093, 12.063], [6.055, 8.037, 13.681], [4.48, 6.387, 6.841], [11.81, 10.109, 13.237], [6.024, 11.643, 13.541], [1.547, 6.457, 8.896], [3.857, 9.75, 5.53], [7.735, 4.201, 11.643], [0.95, 5.736, 0.982], [6.777, 10.155, 3.306], [10.079, 11.705, 2.385], [8.84, 7.309, 1.18], [0.847, 2.901, 3.009], [12.885, 12.213, 4.457], [1.359, 10.877, 3.464]], "Sb": [[14.1, 10.976, 12.967], [12.883, 3.459, 0.426], [9.759, 6.818, 12.465], [11.817, 11.661, 8.756], [2.027, 6.422, 13.08], [6.67, 6.505, 2.147], [0.844, 8.491, 7.685], [13.74, 6.779, 11.631], [7.341, 1.737, 2.98], [8.571, 8.493, 8.123], [3.147, 13.268, 9.955], [9.642, 1.242, 10.682], [6.94, 12.212, 4.67], [10.777, 4.191, 9.711], [3.859, 1.124, 7.508], [10.275, 0.291, 0.94], [5.536, 1.324, 13.211], [6.87, 3.204, 8.549], [12.878, 6.195, 3.355], [8.986, 0.223, 8.076], [12.18, 7.75, 13.876], [5.281, 4.237, 11.952], [12.104, 2.893, 6.694], [9.151, 12.868, 11.854], [9.895, 12.472, 4.738], [12.55, 11.878, 2.061], [4.562, 9.787, 12.766], [12.142, 9.174, 10.163], [8.976, 11.757, 9.209], [3.87, 10.931, 3.383], [5.843, 9.942, 10.138], [5.945, 8.586, 5.16], [5.549, 2.966, 5.968], [12.684, 9.85, 5.197], [1.464, 8.692, 2.379], [4.665, 13.551, 1.39], [8.368, 4.046, 14.026], [1.108, 13.611, 6.601], [2.286, 0.56, 13.319], [0.662, 2.852, 11.089], [6.293, 13.224, 11.533], [9.26, 6.946, 4.627], [2.67, 4.124, 1.9], [7.98, 9.421, 0.117], [3.979, 6.952, 9.225], [1.718, 0.573, 3.298], [12.455, 0.849, 10.058], [2.389, 5.391, 5.941]]}}, "structure_relaxed_by_dft": {"cubic_cell_side_angstrom": 14.315, "positions_angstrom": {"S": [[7.072, 13.676, 2.341], [3.381, 13.256, 6.364], [8.181, 6.507, 6.895], [6.525, 0.521, 8.781], [0.103, 1.173, 12.966], [10.972, 2.407, 13.662], [7.767, 1.668, 14.215], [7.926, 5.101, 3.73], [3.88, 9.116, 2.067], [10.509, 6.683, 10.121], [7.393, 1.375, 5.32], [12.439, 0.625, 7.752], [0.825, 13.408, 9.25], [12.887, 8.128, 8.115], [6.88, 7.873, 9.828], [12.343, 12.974, 11.15], [11.334, 5.737, 5.141], [12.68, 0.215, 1.616], [11.548, 5.282, 1.435], [2.618, 4.052, 12.421], [0.9, 7.2, 5.477], [13.138, 4.455, 12.291], [1.406, 13.402, 1.369], [10.391, 10.488, 5.824], [12.128, 8.714, 3.054], [13.185, 4.325, 8.778], [9.811, 1.682, 2.945], [7.079, 10.155, 6.95], [3.571, 9.249, 9.308], [2.597, 12.582, 12.462], [3.174, 1.34, 11.072], [6.117, 4.656, 0.661], [0.408, 9.906, 10.874], [4.919, 3.777, 9.522], [1.173, 9.223, 14.199], [1.548, 1.845, 6.74], [3.567, 5.498, 3.636], [10.102, 3.527, 7.623], [4.046, 1.07, 2.966], [9.112, 9.082, 12.231], [6.075, 8.166, 13.775], [4.574, 6.439, 6.816], [11.989, 10.196, 13.202], [6.15, 11.812, 13.606], [1.646, 6.3, 8.833], [3.789, 9.698, 5.683], [8.007, 4.235, 11.708], [0.984, 5.465, 0.921], [6.452, 10.545, 3.37], [10.146, 11.867, 2.316], [8.825, 7.343, 1.241], [0.879, 2.787, 2.998], [12.944, 12.36, 4.391], [1.078, 10.618, 3.543]], "Sb": [[14.294, 11.086, 13.043], [13.018, 3.544, 0.35], [10.015, 6.834, 12.607], [11.741, 11.812, 9.048], [2.142, 6.351, 13.251], [6.628, 6.541, 2.146], [0.95, 8.387, 7.664], [14.002, 6.758, 11.78], [7.362, 1.861, 2.857], [8.601, 8.586, 8.151], [3.105, 13.397, 10.113], [9.521, 1.219, 10.339], [7.009, 12.597, 4.675], [10.944, 4.261, 9.875], [3.834, 1.069, 7.512], [10.363, 0.471, 0.862], [5.448, 1.594, 13.35], [6.953, 3.028, 8.448], [12.876, 6.306, 3.326], [8.787, 13.984, 8.04], [12.428, 7.86, 13.966], [5.513, 4.323, 11.911], [12.381, 2.999, 6.889], [9.041, 13.298, 12.098], [10.011, 12.68, 4.66], [12.621, 12.085, 1.977], [4.64, 9.96, 12.862], [12.377, 9.275, 10.316], [8.919, 11.656, 9.73], [3.678, 11.055, 3.578], [5.755, 10.054, 10.123], [5.954, 8.797, 5.217], [5.539, 2.871, 5.912], [12.761, 9.977, 5.155], [1.488, 8.605, 2.316], [4.729, 13.411, 1.394], [8.486, 4.072, 14.111], [0.944, 13.773, 6.813], [2.348, 0.405, 13.75], [0.932, 2.652, 11.164], [6.212, 13.549, 11.712], [9.231, 6.955, 4.705], [2.773, 3.913, 1.914], [8.058, 9.454, 0.129], [4.062, 6.821, 9.255], [1.729, 0.476, 3.415], [12.432, 0.938, 10.222], [2.508, 5.366, 5.933]]}}, "run_times": ["melt and quench on a learned NEP in LAMMPS, and an anneal on PET-MAD-S 1.6, 6 runs (98 to 102 atoms): 1,038 to 1,105 s each on 4 vCPUs (AMD EPYC).", "r²SCAN+rVV10 relaxation in VASP, 6 runs (98 to 102 atoms): 253 to 997 s each on 16 vCPUs (AMD EPYC, Intel Xeon).", "r²SCAN response to a field in VASP, 3 runs (98 to 102 atoms): 2,310 to 2,393 s each on 16 vCPUs (AMD EPYC).", "r²SCAN+rVV10 force constants in VASP, 2 runs (98 to 102 atoms): 546 to 966 s each on 16 vCPUs (AMD EPYC, Intel Xeon).", "r²SCAN+rVV10 elastic constants in VASP, 6 runs (98 to 102 atoms): 655 to 2,124 s each on 16 vCPUs (AMD EPYC, Intel Xeon).", "HSE06 levels in VASP, 4 runs (98 to 102 atoms): 139 to 240 s each on 16 vCPUs (AMD EPYC, Intel Xeon).", "r²SCAN optical spectrum in VASP, 4 runs (98 to 102 atoms): 535 to 795 s each on 16 vCPUs (AMD EPYC).", "r²SCAN response to a field in VASP, with no result: 10,128 s on 16 vCPUs (AMD EPYC).", "r²SCAN+rVV10 force constants in VASP, with no result: 161 s on 16 vCPUs (Intel Xeon)."]}